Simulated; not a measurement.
{"formula": "VW3Mo2", "space_group": "Cmmm", "property": "relaxed structure and formation energy", "method": {"name": "r²SCAN", "program": "dft", "known_error": "On alloys and other crystals with few anions or none in our tests, it missed measured formation enthalpies by 0.05 eV per atom and volumes by 1.5% on average. Its competing phases and elements may have used any of our builds. Put on one zero, their energies agreed within 0.13 meV per atom in nine of ten, but about one magnetic run in fifty ended in another state."}, "notes": ["A learned potential took the relaxation's first steps, and DFT finished it. No distortion of lower symmetry was looked for, except any that an order of spins or orbitals brings, so the crystal may be unstable against one.", "The values with spin–orbit coupling rest on a further run, with no atom moved. All the others leave it out.", "The hull is built from a list of measured and predicted phases of these elements, in the same method. Most of those were relaxed by a learned potential and then loosely by DFT, which in a few left the potential's cell as it was.", "In our tests the cohesive energies of 22 transition metals missed by 0.4 eV per atom on average, and a compound carries its elements' errors in proportion.", "The states at the Fermi level are averaged over about 0.1 eV.", "A label such as W1 counts that element's sites, in the structure's order.", "The formation energy is relative to bcc V, bcc W and bcc Mo.", "Our list of phases has no other structure of this formula, so none was compared."], "values": {"formation_energy_eV_per_atom": -0.059, "energy_above_hull_meV_per_atom": 19, "cohesive_energy_eV_per_atom": 6.7, "band_gap_eV": 0.0, "states_at_fermi_level_per_eV_per_atom": 0.45, "unenhanced_sommerfeld_coefficient_mJ_per_K2_per_mol_of_atoms": 1.07, "density_g_per_cm3": 14.29, "volume_Å3_per_atom": 15.38, "magnetic_order": "none", "formation_energy_with_spin_orbit_eV_per_atom": -0.052, "band_gap_with_spin_orbit_eV": 0.0, "states_at_fermi_level_with_spin_orbit_per_eV_per_atom": 0.45, "dimensions_of_bonding": 3, "is_polar": false, "nearest_neighbours_Å": {"V–W": 2.68, "W–Mo": 2.68, "Mo–Mo": 2.72}, "neighbours": {"V": "8 W (2 at 2.68, 2 at 2.69 and 4 at 3.11 Å), 3 Mo (2 at 2.71 and 1 at 3.14 Å) and 3 V (2 at 2.73 and 1 at 3.12 Å)", "W1": "2 V at 2.69 Å, 6 W (4 at 2.72 and 2 at 3.13 Å) and 6 Mo (2 at 2.73, 2 at 3.12 and 2 at 3.15 Å)", "W2": "3 V (1 at 2.68 and 2 at 3.11 Å), 5 Mo (1 at 2.68, 2 at 2.74 and 2 at 3.16 Å) and 6 W (4 at 2.71 to 2.72 and 2 at 3.13 to 3.15 Å)", "Mo1": "8 W (4 at 2.68 and 4 at 3.12 Å) and 6 V (4 at 2.71 and 2 at 3.14 Å)", "Mo2": "6 Mo (4 at 2.72 and 2 at 3.14 Å) and 8 W (4 at 2.74 and 4 at 3.15 Å)", "Mo3": "6 Mo (4 at 2.72, 1 at 3.13 and 1 at 3.14 Å) and 8 W (2 at 2.73, 2 at 2.74 and 4 at 3.16 Å)"}, "lowest_mixture_of_other_formulas": [{"formula": "V2W3Mo4", "space_group": "P-3m1", "share_of_atoms": 0.517, "formation_energy_eV_per_atom": -0.103, "structure_is_by_analogy": true}, {"formula": "VW7", "space_group": "P4/mmm", "share_of_atoms": 0.276, "formation_energy_eV_per_atom": -0.056, "structure_is_from": "OQMD"}, {"formula": "VW5Mo6", "space_group": "Immm", "share_of_atoms": 0.207, "formation_energy_eV_per_atom": -0.048, "structure_is_from": "Alexandria"}], "energy_above_that_mixture_meV_per_atom": 19}, "structure": {"cell": {"a": 4.442, "b": 9.402, "c": 8.84}, "sites": [["V", "4i", 0, 0.1659, 0], ["W", "4k", 0, 0, 0.2473], ["W", "8n", 0, 0.3325, 0.2459], ["Mo", "2b", 0.5, 0, 0], ["Mo", "2c", 0.5, 0, 0.5], ["Mo", "4j", 0, 0.1665, 0.5]], "relaxed_in": "r²SCAN", "before_relaxation": {"source": "a calculated one from the Alexandria database", "space_group": "Cmmm", "cell": {"a": 4.475, "b": 9.427, "c": 8.895}, "sites": [["V", "4i", 0, 0.166, 0], ["W", "4k", 0, 0, 0.2471], ["W", "8n", 0, 0.3324, 0.2459], ["Mo", "2b", 0.5, 0, 0], ["Mo", "2c", 0.5, 0, 0.5], ["Mo", "4j", 0, 0.1664, 0.5]]}}, "notes_on_the_results": {"notes": ["The relaxed crystal is itself among the listed phases, one from Alexandria.", "No lower state came from starting with parallel or opposed spins."]}, "run_times": {"relaxation_and_ground_state": ["The learned potential PET-OMat, first guess at the structure, which DFT may not use (12 atoms): 10 s on 4 vCPUs (AMD EPYC).", "r²SCAN single point, 7 runs (12 atoms): from 7 s (180 k-points, light settings) to 37 s (180 k-points, spin-polarised, light settings) on 4 vCPUs (AMD EPYC), summing to 2.0 min.", "r²SCAN single point, 5 runs: from 14 s (12 atoms, 540 k-points) to 23 s (24 atoms, 90 k-points, spin-polarised, light settings) on 16 vCPUs (AMD EPYC), summing to 95 s.", "r²SCAN relaxation (12 atoms, 240 k-points, 7 steps): 13 s on 16 vCPUs (AMD EPYC).", "r²SCAN single point with band energies (12 atoms, 320 k-points, bands at 222 k-points): 16 s on 16 vCPUs (AMD EPYC).", "r²SCAN single point with density of states (12 atoms, 108 k-points, 864-point k-mesh for the density of states): 12 s on 16 vCPUs (AMD EPYC).", "r²SCAN+SOC single point with density of states (12 atoms, 108 k-points, 864-point k-mesh for the density of states): 35 s on 16 vCPUs (AMD EPYC).", "Together these used 54 vCPU-minutes."]}}